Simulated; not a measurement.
{"formula": "Cs3RbMg2Pb2", "space_group": "Pm", "property": "refractive index and optical absorption", "method": {"name": "r²SCAN with spin–orbit coupling, by independent particles, with the shift that would give HSE06's gap without the coupling, and without excitons, local fields or phonons", "program": "dft", "known_error": "In our tests it missed 15 measured gaps of compounds of Tl, Pb or Bi by 0.4 eV on average, mostly too low, and eight refractive indices were 4% too high."}, "notes": ["Each transition is smeared by 0.1 eV, which limits how well an onset is placed.", "The remaining notes are on the crystal's structure and ground state.", "The ground state's two gaps alone don't show whether spin–orbit coupling has inverted the bands.", "Without spin–orbit coupling, the gap in r²SCAN of a compound of Pb, Bi or Po can be far wider than the real one, as it is in PbTe and Bi₂Te₃.", "With spin–orbit coupling a gap in r²SCAN is usually too narrow, unless the bands are inverted, so it needn't be nearer the real one than the gap without."], "caution": "Some of these results are doubtful; see the notes after them.", "structure": {"cell": {"a": 7.485, "b": 6.923, "c": 7.697, "beta": 105.99}, "sites": [["Cs", "1a", 0, 0, 0], ["Cs", "1a", 0.3412, 0, 0.6681], ["Cs", "1b", 0.0759, 0.5, 0.3855], ["Rb", "1b", 0.7326, 0.5, 0.7173], ["Mg", "2c", 0.5392, 0.2495, 0.1968], ["Pb", "1a", 0.781, 0, 0.4456], ["Pb", "1b", 0.3051, 0.5, 0.9418]], "relaxed_in": "r²SCAN", "starting_structure": "a calculated one from the Open Quantum Materials Database"}, "values": {"refractive_index_at_long_wavelengths": 3.5, "electronic_permittivity": 12.2, "refractive_index_at_589_nm": 2.63, "refractive_index_at_589_nm_by_polarisation": {"at 52° from a": 2.73, "along b": 2.94, "at 36° from c": 2.34}, "birefringence_at_long_wavelengths": 0.673, "birefringence_at_589_nm": 0.6, "abbe_number": null, "onset_of_direct_absorption_at_1_per_μm_eV": 0.57, "onset_above_band_gap_eV": 0.38, "onset_of_direct_absorption_at_10_per_μm_eV": 1.17, "direct_absorption_at_589_nm_per_μm": 53, "efficiency_of_an_ideal_solar_cell_0.5_μm_thick_by_direct_absorption_percent": 1.1}, "ground_state": {"method": "r²SCAN", "program": "dft", "energy_above_hull_meV_per_atom": 2, "magnetic_order": "none"}, "notes_on_the_results": {"notes": ["Every transition is moved up by 0.02 eV, which without the coupling would make the least direct gap 0.37 eV, as in HSE06. The coupling widens r²SCAN's least direct gap by 0.07 eV, to 0.43 eV, which the shift makes 0.45 eV. It narrows r²SCAN's band gap by 0.13 eV, and the same change turns the 0.32 eV in HSE06 into 0.19 eV.", "Some polarisation reaches 1 per μm at 0.49 eV, and at 0.65 eV all of them do, a spread of 0.16 eV. The first polarisation lies along b and the last at 48° from a, 90° apart.", "Up to 7 eV, the mean ε₂, smoothed by 0.1 eV, has a peak of 17 at 1.7 eV.", "Light of 589 nm lies above the direct gap, so the index there is the real part of a complex one, which we haven't tested and which can change fast with the wavelength. The mean index doesn't rise from 656 nm to 486, where it is 3.08 and 1.71, so it has no Abbe number.", "Sunlight (AM1.5G) offers 69.0 mA/cm² above the band gap of 0.19 eV, of which a film 500 nm thick on a mirror, with no reflection at its front, absorbs 64.0 by direct transitions. With only the radiative loss of a perfect absorber with that gap, a film's efficiency would be 1.1%.", "Without the coupling, by the same functional and shift, absorption would reach 1 per μm at 0.76 eV, which is 0.44 eV above its band gap of 0.32 eV; the spread between polarisations would be 0.21 eV; at 589 nm the absorption would be 66 per μm and the index 2.46; a film's efficiency would be 4.9%.", "The coupling could be strong enough here to have inverted the bands, which this crystal's symmetry wouldn't show. If it has, this isn't an ordinary insulator's spectrum.", "The onsets share the error of HSE06's gap. In our tests on 27 semiconductors to which it gave under 1 eV, HSE06 missed the measured gap by 0.2 eV on average."]}, "run_times": {"this_property": ["r²SCAN single point, 2 runs (8 atoms): 16 s (24 k-points) and 35 s (96 k-points) on 4 vCPUs (Intel Xeon).", "HSE06 single point with band energies (8 atoms, 36 k-points, bands at 7 k-points): 41 s on 16 vCPUs (Intel Xeon).", "r²SCAN+SOC single point with band energies (8 atoms, 36 k-points, with a search for the band edges over many further k-points): 30 s on 16 vCPUs (Intel Xeon).", "r²SCAN+SOC ground state and band symmetries (8 atoms, 4×4×4 k-mesh): 2.1 min on 16 vCPUs (Intel Xeon).", "r²SCAN+SOC single point with independent-particle optics (8 atoms, 90 k-points, 720-point k-mesh for the optics, 210 bands): 9.3 min on 16 vCPUs (Intel Xeon).", "r²SCAN single point with independent-particle optics (8 atoms, 90 k-points, 720-point k-mesh for the optics, 105 bands): 1.7 min on 16 vCPUs (Intel Xeon).", "r²SCAN single point with independent-particle optics (8 atoms, 90 k-points, 105 bands, k·p interpolation between the k-points): 2.3 min on 4 vCPUs (Intel Xeon).", "Together these used 4.0 vCPU-hours."]}}